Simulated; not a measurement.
{"material": "amorphous SiO₂/largely crystalline HfO₂ with an oxide layer of 75% Ta and 25% P", "family": "dipole layers between amorphous silica and largely crystalline hafnia", "design": {"dopant": "Ta", "codopant": "P", "share": 25}, "added_cations_1e14_per_cm2": {"P": 1.81, "Ta": 5.44}, "method": "Learned potentials made this structure. NEP89 quenched the two films, and PET-MAD relaxed them, and then, with every mass set to 25 u, melted the middle of the stack at 5000 K, held it at 3200 K for 4.5 ps, cooled it to 1400 K in 9 ps and then to 100 K, and relaxed it. r²SCAN at 500 eV (PAW, Γ point, dipole correction) then relaxed it for up to 12 steps, towards 0.12 eV/Å. Atoms tagged 0 stayed where the potentials put them, and those tagged 2 moved as one body. The undoped stacks' and crystalline oxides' values were calculated beforehand in the DFT code, with the same PAW files. A threshold shift is the vacuum step of a blank, which is the same stack with a layer of HfO₂, less this stack's. In trials with P alone, no chain of bonds joined the silica to the hafnia in 3 of 16 cells. The shift of such a cell is that of two separate faces with the oxide between them, and not of a bonded gate stack.", "check_against_measurements": "This method missed its check: for six elements, differences between mean shifts were 0.32 V off, where 0.25 was allowed and predicting no change gives 0.44. That supports a large change's direction, and not its size. The other quantities are unchecked.", "limits": "There is no silicon channel, gate metal or fixed charge, and the layer was put at the interface by hand. The potentials have no explicit long-range electrostatics. PET-MAD's energies favour large dipoles more than r²SCAN's do, so it probably exaggerates differences between layers. The slab's free faces can set its gap. The melt's height is fixed by an assumed volume for each oxide, which the added thickness mostly repeats.", "note": "This is one small glass. Its step scatters from glass to glass by 0.6 to 1.2 V, depending on the layer, so only the mean of many is a prediction. A state's shares are as the DFT code divides it among the atoms, and another division would give other shares.", "zero_of_the_shifts": "The blank only adds HfO₂ to HfO₂, which should shift nothing, yet its vacuum step lies 0.26 ± 0.05 V from that of the stack with no layer, for an unknown cause. So the zero of these shifts is unsure by about that much, and those from the blank were mostly more negative than the measured ones. This layer's mean shift is negative from the blank and positive from the stack with no layer, so the calculation doesn't show which way it moves a threshold.", "threshold_shift_of_all_cells_V": {"mean": -0.209, "standard_error": 0.077, "cells": 125, "mean_from_the_stack_with_no_layer": 0.042}, "r2SCAN": {"vacuum_step_hafnia_less_silica_eV": -1.266, "slab_gap_eV": 3.321, "highest_filled_state_shares": {"Si": 0.01, "O": 0.94, "Hf": 0.0, "Ta": 0.01, "P": 0.05}, "lowest_empty_state_shares": {"Si": 0.01, "O": 0.36, "Hf": 0.11, "Ta": 0.53, "P": 0.0}, "threshold_shift_V": -0.876, "largest_force_left_eV_per_angstrom": 0.097, "dopants": {"P": {"effective_coordination_number": 3.9, "oxygen_bond_angstrom": 1.532, "share_of_its_oxygens_on_Si": 0.25, "share_of_its_oxygens_on_Hf": 0.25}, "Ta": {"effective_coordination_number": 5.26, "oxygen_bond_angstrom": 1.949, "share_of_its_oxygens_on_Si": 0.2, "share_of_its_oxygens_on_Hf": 0.7}}, "Si_O_Si_bridges": 42, "oxygens_on_one_Si": 12, "O_O_bonds": 0}, "structure_from_the_learned_potentials": {"cell_angstrom": [10.5, 10.5, 30.0], "elements": "Si Si O O O Si O Si Si O O Si O O Si O O O O O O Si O O Si Si Si Si O O O Si O O O O Si O Si O O O O O Si O O O Si O O Si O Si O O Si O O O Si O Si O O O O O Si O Si O Hf O Hf O O O O O O O O O Hf Hf Hf Hf O O O O O O O Hf Hf Hf O O O O O Hf Hf O O O O Hf O Hf O O O Hf O Hf Hf O Hf O O Hf O O O O Hf Hf Hf O Hf O O O O O Hf O Hf O O O Ta Ta Ta O Ta O O O O O O O Ta O O P O O O O O O O O Ta O O P", "tags": "1101001110111000010010110100001001100010000000110111110001011111001110111111111111212121212221121122212222212222121221221212122121211121211112221111111111111111111111111111", "positions_angstrom": [[7.403, 4.987, 13.126], [5.777, 7.561, 9.579], [6.332, 1.3, 5.253], [0.729, 4.778, 13.889], [5.314, 8.679, 8.46], [4.929, 1.329, 6.106], [3.727, 2.507, 10.869], [7.046, 3.822, 10.288], [10.154, 0.951, 14.626], [9.841, 3.925, 6.98], [2.418, 2.668, 13.774], [8.073, 1.341, 11.204], [9.555, 1.456, 10.564], [1.359, 10.039, 5.499], [8.41, 9.022, 7.447], [3.289, 8.158, 5.68], [5.456, 6.79, 6.476], [7.701, 4.437, 11.64], [3.045, 9.826, 7.692], [9.927, 9.384, 7.018], [4.46, 6.802, 10.048], [8.284, 3.799, 7.441], [1.655, 0.996, 10.452], [8.126, 1.627, 12.771], [10.483, 0.13, 6.145], [9.648, 8.9, 13.267], [7.74, 1.018, 6.027], [6.879, 6.454, 7.171], [4.402, 2.863, 6.187], [0.426, 1.409, 7.015], [10.431, 10.322, 13.503], [3.821, 6.833, 6.459], [3.861, 0.31, 5.416], [3.261, 0.523, 12.514], [5.026, 2.144, 13.482], [8.003, 7.577, 6.842], [0.567, 2.962, 7.406], [3.082, 6.84, 7.937], [0.515, 2.155, 10.429], [7.867, 2.301, 7.014], [8.279, 9.181, 9.039], [9.19, 0.723, 5.273], [6.716, 6.516, 8.79], [3.444, 5.372, 5.832], [4.472, 10.071, 8.466], [1.948, 3.514, 6.832], [6.966, 2.233, 10.459], [4.104, 0.021, 9.988], [2.856, 9.693, 6.062], [8.656, 5.959, 13.373], [5.51, 4.334, 10.332], [3.525, 5.826, 9.143], [6.708, 8.006, 10.813], [3.567, 1.496, 13.802], [8.104, 3.951, 9.033], [0.556, 2.949, 9.024], [3.469, 4.04, 6.782], [0.44, 2.342, 18.909], [7.447, 10.14, 6.809], [8.554, 8.855, 14.454], [4.045, 4.061, 11.027], [8.672, 0.914, 15.357], [1.006, 3.257, 13.299], [0.772, 3.168, 11.699], [3.98, 4.497, 8.287], [5.157, 0.792, 7.64], [2.848, 4.981, 10.36], [7.381, 10.411, 11.068], [3.206, 0.973, 10.952], [7.414, 4.981, 6.746], [7.971, 9.006, 10.642], [9.159, 8.678, 11.718], [7.502, 6.47, 20.649], [8.703, 5.606, 15.933], [7.622, 0.948, 20.649], [6.053, 5.858, 13.264], [9.433, 2.617, 21.091], [4.052, 3.068, 16.683], [6.355, 10.213, 17.453], [8.244, 1.815, 18.939], [6.347, 7.085, 18.812], [0.639, 5.713, 18.552], [2.42, 9.541, 24.739], [7.028, 7.892, 16.264], [2.418, 2.857, 23.213], [7.689, 3.783, 16.403], [5.917, 8.106, 23.219], [9.556, 9.056, 19.477], [4.168, 6.703, 22.733], [4.002, 9.913, 17.958], [9.419, 9.538, 24.743], [7.668, 9.225, 22.926], [2.417, 1.481, 24.686], [9.323, 5.22, 20.542], [2.502, 2.576, 21.079], [4.17, 0.192, 24.31], [0.848, 1.248, 20.607], [0.555, 6.35, 20.621], [2.418, 6.732, 24.688], [0.668, 9.225, 22.923], [0.671, 6.704, 22.732], [2.415, 5.808, 20.872], [0.668, 3.975, 22.92], [5.918, 2.858, 23.213], [7.669, 0.191, 24.312], [2.416, 4.29, 24.74], [7.667, 6.705, 22.732], [4.178, 5.316, 18.637], [4.167, 1.454, 22.729], [7.669, 5.441, 24.312], [0.671, 1.453, 22.727], [9.418, 2.857, 23.213], [9.008, 9.969, 17.457], [5.92, 4.286, 24.742], [9.272, 7.764, 21.106], [4.168, 5.441, 24.314], [7.67, 1.453, 22.728], [5.653, 9.081, 19.228], [0.669, 5.441, 24.311], [9.419, 6.728, 24.686], [6.777, 1.754, 14.174], [4.169, 3.975, 22.925], [5.898, 2.458, 21.078], [9.418, 8.107, 23.217], [9.613, 0.108, 20.825], [4.172, 9.228, 22.922], [9.418, 1.477, 24.682], [6.04, 5.234, 20.901], [2.42, 8.108, 23.216], [2.43, 9.201, 18.942], [0.669, 0.192, 24.309], [2.613, 0.155, 20.445], [4.336, 6.218, 20.471], [9.437, 2.965, 17.036], [5.918, 9.535, 24.747], [4.345, 1.843, 18.794], [9.419, 4.288, 24.74], [0.936, 8.198, 19.992], [4.751, 1.075, 16.906], [6.277, 10.416, 14.834], [9.326, 3.584, 19.311], [5.92, 1.475, 24.68], [7.669, 3.975, 22.923], [5.916, 6.726, 24.688], [7.55, 9.691, 15.975], [9.984, 1.148, 17.518], [7.58, 6.529, 17.421], [2.272, 5.283, 16.711], [4.199, 4.833, 16.825], [6.152, 5.187, 16.674], [7.912, 4.701, 18.325], [3.812, 7.05, 13.075], [0.571, 0.836, 16.001], [8.899, 7.327, 18.478], [2.126, 7.611, 17.663], [0.158, 7.659, 13.623], [10.117, 6.122, 14.546], [4.232, 5.328, 14.896], [0.622, 10.417, 18.707], [4.466, 5.808, 13.452], [6.014, 7.868, 21.112], [7.419, 3.812, 14.295], [4.094, 4.54, 12.575], [5.495, 0.088, 20.553], [0.397, 6.747, 16.22], [3.866, 8.112, 19.831], [10.35, 2.424, 14.051], [3.634, 0.803, 15.26], [4.216, 1.617, 20.594], [7.603, 9.597, 19.749], [6.465, 2.217, 16.221], [1.367, 6.334, 17.346]]}, "structure_after_r2SCAN": {"cell_angstrom": [10.5, 10.5, 30.0], "elements": "Si Si O O O Si O Si Si O O Si O O Si O O O O O O Si O O Si Si Si Si O O O Si O O O O Si O Si O O O O O Si O O O Si O O Si O Si O O Si O O O Si O Si O O O O O Si O Si O Hf O Hf O O O O O O O O O Hf Hf Hf Hf O O O O O O O Hf Hf Hf O O O O O Hf Hf O O O O Hf O Hf O O O Hf O Hf Hf O Hf O O Hf O O O O Hf Hf Hf O Hf O O O O O Hf O Hf O O O Ta Ta Ta O Ta O O O O O O O Ta O O P O O O O O O O O Ta O O P", "tags": "1101001110111000010010110100001001100010000000110111110001011111001110111111111111212121212221121122212222212222121221221212122121211121211112221111111111111111111111111111", "positions_angstrom": [[7.533, 4.905, 13.101], [5.778, 7.563, 9.577], [6.332, 1.3, 5.253], [0.905, 4.733, 13.792], [5.314, 8.679, 8.46], [4.929, 1.329, 6.106], [3.728, 2.497, 10.9], [7.053, 3.756, 10.268], [10.243, 0.881, 14.484], [9.841, 3.925, 6.98], [2.507, 2.593, 13.737], [8.121, 1.302, 11.155], [9.596, 1.392, 10.504], [1.359, 10.039, 5.499], [8.41, 9.022, 7.447], [3.289, 8.158, 5.68], [5.456, 6.79, 6.476], [7.736, 4.336, 11.614], [3.045, 9.826, 7.692], [9.927, 9.384, 7.018], [4.472, 6.789, 10.045], [8.284, 3.799, 7.441], [1.694, 0.959, 10.388], [8.195, 1.658, 12.702], [10.483, 0.13, 6.145], [9.737, 8.829, 13.156], [7.74, 1.018, 6.027], [6.879, 6.454, 7.171], [4.402, 2.863, 6.187], [0.426, 1.409, 7.015], [10.481, 10.28, 13.325], [3.821, 6.833, 6.459], [3.861, 0.31, 5.416], [3.279, 0.451, 12.471], [5.096, 2.034, 13.462], [8.003, 7.577, 6.842], [0.567, 2.962, 7.406], [3.082, 6.84, 7.937], [0.547, 2.107, 10.393], [7.867, 2.301, 7.014], [8.279, 9.181, 9.039], [9.19, 0.723, 5.273], [6.716, 6.516, 8.79], [3.444, 5.372, 5.832], [4.472, 10.071, 8.466], [1.948, 3.514, 6.832], [6.996, 2.157, 10.387], [4.148, 0.023, 9.984], [2.856, 9.693, 6.062], [8.825, 5.84, 13.297], [5.527, 4.285, 10.31], [3.53, 5.824, 9.145], [6.708, 7.997, 10.809], [3.626, 1.39, 13.768], [8.104, 3.951, 9.033], [0.556, 2.949, 9.024], [3.469, 4.04, 6.782], [0.786, 2.164, 18.772], [7.447, 10.14, 6.809], [8.62, 8.783, 14.318], [4.075, 4.048, 11.038], [8.76, 0.81, 15.195], [1.107, 3.191, 13.248], [0.838, 3.107, 11.656], [3.98, 4.497, 8.287], [5.157, 0.792, 7.64], [2.877, 4.97, 10.374], [7.453, 10.355, 11.138], [3.225, 0.954, 10.934], [7.414, 4.981, 6.746], [7.997, 8.958, 10.632], [9.23, 8.56, 11.625], [7.846, 6.267, 20.484], [8.9, 5.505, 15.839], [7.957, 0.783, 20.488], [6.21, 5.813, 13.252], [9.723, 2.415, 20.906], [4.309, 2.872, 16.496], [6.633, 10.106, 17.436], [8.644, 1.601, 18.744], [6.476, 6.881, 18.679], [0.827, 5.423, 18.44], [2.754, 9.321, 24.575], [7.258, 7.795, 16.214], [2.752, 2.637, 23.049], [7.968, 3.61, 16.339], [6.252, 7.886, 23.055], [9.826, 8.862, 19.318], [4.503, 6.482, 22.569], [4.259, 9.664, 17.727], [9.754, 9.317, 24.58], [8.002, 9.004, 22.762], [2.752, 1.261, 24.522], [9.651, 5.025, 20.456], [2.821, 2.363, 20.918], [4.505, -0.028, 24.147], [1.177, 1.035, 20.443], [0.871, 6.174, 20.483], [2.753, 6.511, 24.525], [1.003, 9.004, 22.759], [1.006, 6.483, 22.568], [2.74, 5.681, 20.7], [1.002, 3.754, 22.757], [6.253, 2.638, 23.05], [8.004, -0.03, 24.148], [2.75, 4.069, 24.576], [8.001, 6.484, 22.569], [4.409, 5.087, 18.517], [4.502, 1.233, 22.566], [8.003, 5.221, 24.148], [1.005, 1.232, 22.564], [9.753, 2.637, 23.049], [9.266, 9.794, 17.28], [6.254, 4.066, 24.578], [9.603, 7.577, 20.963], [4.502, 5.221, 24.15], [8.004, 1.233, 22.565], [5.934, 8.917, 19.113], [1.004, 5.22, 24.147], [9.753, 6.508, 24.522], [6.866, 1.688, 14.121], [4.503, 3.755, 22.761], [6.242, 2.257, 20.888], [9.753, 7.887, 23.053], [9.94, -0.096, 20.663], [4.506, 9.007, 22.758], [9.753, 1.257, 24.518], [6.37, 5.044, 20.734], [2.754, 7.887, 23.052], [2.724, 8.967, 18.76], [1.004, -0.028, 24.145], [2.921, -0.042, 20.233], [4.687, 6.058, 20.308], [9.759, 2.845, 16.908], [6.252, 9.315, 24.584], [4.633, 1.609, 18.623], [9.754, 4.067, 24.576], [1.207, 8.002, 19.792], [4.982, 0.849, 16.713], [6.32, 10.386, 14.913], [9.702, 3.471, 19.152], [6.254, 1.255, 24.517], [8.004, 3.755, 22.759], [6.25, 6.506, 24.524], [7.738, 9.614, 15.912], [10.256, 1.001, 17.437], [7.723, 6.357, 17.302], [2.426, 4.918, 16.611], [4.403, 4.629, 16.714], [6.38, 4.998, 16.6], [8.19, 4.515, 18.231], [4.016, 7.066, 13.01], [0.691, 0.698, 15.812], [9.026, 7.102, 18.463], [2.45, 7.244, 17.593], [0.278, 7.634, 13.569], [10.288, 6.058, 14.46], [4.385, 5.388, 14.881], [0.905, 10.218, 18.524], [4.627, 5.815, 13.424], [6.34, 7.67, 20.955], [7.539, 3.728, 14.256], [4.2, 4.533, 12.585], [5.79, -0.106, 20.437], [0.646, 6.549, 16.147], [4.148, 7.972, 19.734], [10.424, 2.385, 13.981], [3.691, 0.643, 15.187], [4.537, 1.423, 20.426], [7.901, 9.422, 19.637], [6.706, 2.11, 16.184], [1.604, 6.031, 17.241]]}, "run_times": ["melt and quench of 2 cells with the learned potential PET-MAD, 64 runs (172 atoms): 3,131 to 8,071 s each on 4 vCPUs (AMD EPYC).", "r²SCAN relaxation, 128 runs (172 atoms): 114 to 1,486 s each on 16 vCPUs (AMD EPYC, Intel Xeon).", "HSE06 single point, 4 runs (172 atoms): 612 to 1,026 s each on 16 vCPUs (AMD EPYC, Intel Xeon)."]}